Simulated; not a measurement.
{"formula": "Au2Zn3", "space_group": "Cmcm", "property": "orbital make-up of the electronic states", "method": {"name": "r²SCAN, with Löwdin's projections of the states", "program": "our DFT code", "known_error": "In our tests on 61 crystals, our DFT code and VASP agreed within 0.05 eV on a centre and 1 point on a share nine times in ten, but another choice of orbitals often changes a share by 10 to 60% of itself, and typically moves a centre by 0.1 eV, or by 0.3 for an early metal's d and 0.7 for a metal's p."}, "notes": ["Our DFT code projects the states on free atoms' orbitals, made orthogonal by Löwdin's method, and our own script averages over energy, so counts and shares are approximate.", "A shell's centre is the mean energy of the middle 80% of its filled states, over all its element's atoms, and its marks are the means around their 10% and 90% points. Its count includes its share of the bonds, so a formally empty shell has one too.", "In our tests against measurement (in arXiv:1505.05245 and arXiv:2007.11150), r²SCAN put the d states of Zn and Cd 1.6 to 3.2 eV too high.", "Energies are from the Fermi level, and states are counted down to −12 eV, or −17 for Zn 3d. A shell may have gaps between its marks, so its centre is a mean and needn't be a level. Weight in a distant band can pull a mark far out, and the centre too.", "Densities of states are of both spins, and are converged to about 5%, except beside narrow peaks and in dips. Those at the Fermi level are averaged over about 0.1 eV, so beside a steep edge they take in its tail.", "These states are calculated without spin–orbit coupling, which would split Au 5d."], "caution": "Some of these results are doubtful; see the notes after them.", "structure": {"cell": {"a": 13.817, "b": 4.833, "c": 4.591}, "sites": [["Au", "8g", 0.1042, 0.2005, 0.25], ["Zn", "4c", 0, 0.6937, 0.25], ["Zn", "8g", 0.2014, 0.6843, 0.25]], "relaxed_in": "r²SCAN", "starting_structure": "a calculated one from the Alexandria database"}, "values": {"filled_shells": {"Au 5d": {"electrons_per_atom": 9.8, "centre_eV": -5.22, "lower_mark_eV": -7.3, "upper_mark_eV": -3.8}, "Zn 3d": {"electrons_per_atom": 10.0, "centre_eV": -7.89, "lower_mark_eV": -8.4, "upper_mark_eV": -7.0}}, "states_at_the_fermi_level_per_eV_per_atom": 0.22, "mean_states_per_eV_per_atom_in_ranges_from_the_fermi_level": {"−1.5 to 0 eV": 0.26, "−0.3 to 0 eV": 0.23, "0 to 0.3 eV": 0.23, "0 to 1.5 eV": 0.22}, "shares_at_the_fermi_level_percent": {"Au 5d": 10, "Zn 3d": 1, "the rest": 89}, "states_at_the_fermi_level_per_eV_per_atom_of_its_element": {"Au 5d": 0.053, "Zn 3d": 0.005}}, "ground_state": {"method": "r²SCAN", "program": "our DFT code", "energy_above_hull_meV_per_atom": 0, "magnetic_order": "none"}, "notes_on_the_results": {"notes": ["Within 1.5 eV of the Fermi level the density of states, per eV and atom and averaged over about 0.1 eV, is highest (0.28) at −0.40 eV. Within 1.5 eV of the Fermi level it is lowest (0.19) at +1.30 eV.", "The rest of the states lies in shells that aren't named, such as most elements' outer s, or in no orbital, as between the atoms. At the Fermi level it is so large that the named shells are a poor description. Most metals' empty p shells aren't projected on, so their neighbours' counts and shares take in part of that weight."]}, "run_times": {"this_property": ["Our DFT code, r²SCAN single point with density of states (10 atoms, 8×8×8 k-mesh, 3,150-point k-mesh for the density of states): 33 s on 16 vCPUs (AMD EPYC)."]}}